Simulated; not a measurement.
{"formula": "CaYAl3O7", "space_group": "P2_1", "property": "Bader charges", "method": {"name": "r²SCAN, with Bader's analysis of the density", "program": "our DFT code", "known_error": "In our tests on over 100 crystals, our DFT code's and VASP's mean charges of an element differed by 0.01 e in the median, and by about 0.3 e at most, in perchlorates, where our DFT code's match a calculation with all the electrons."}, "notes": ["Sites are numbered by element in the order of the structure's list, and are given only where an element's atoms differ by 0.05 e or more.", "A Bader charge is not an oxidation state: in a salt it's usually smaller, and in an alloy it also counts how the atoms share the space.", "Our own script averages the atoms' charges, and gives any maximum of the density on a bond between two like atoms of a non-metal or metalloid to those atoms.", "The remaining notes are on the crystal's structure and ground state.", "The gap in r²SCAN is typically 20 to 30% too narrow, by our tests."], "caution": "The crystal's structure or ground state is in some doubt; see the notes after the results.", "structure": {"cell": {"a": 5.044, "b": 7.675, "c": 7.693, "beta": 90.68}, "sites": [["Ca", "2a", 0.0224, 0, 0.0817], ["Y", "2a", 0.0063, 0.6798, 0.4053], ["Al", "2a", 0.4621, 0.1967, 0.8902], ["Al", "2a", 0.4545, 0.4851, 0.6027], ["Al", "2a", 0.5007, 0.8398, 0.7414], ["O", "2a", 0.2028, 0.9839, 0.4044], ["O", "2a", 0.1964, 0.6991, 0.1276], ["O", "2a", 0.2769, 0.4216, 0.4126], ["O", "2a", 0.2976, 0.0064, 0.8197], ["O", "2a", 0.3068, 0.3491, 0.7543], ["O", "2a", 0.3019, 0.6874, 0.6325], ["O", "2a", 0.3246, 0.2351, 0.093]], "relaxed_in": "r²SCAN", "starting_structure": "a calculated one from the Materials Project"}, "values": {"mean_charges_e": {"Ca": 1.64, "Y": 2.3, "Al": 2.55, "O": -1.66}, "charges_of_unlike_sites_e": {"O1": -1.6, "O2": -1.61, "O3": -1.67, "O4": -1.69, "O5": -1.68, "O6": -1.67, "O7": -1.69}, "mean_basin_volumes_Å3": {"Ca": 12.7, "Y": 12.8, "Al": 3.4, "O": 16.2}}, "ground_state": {"method": "r²SCAN", "program": "our DFT code", "energy_above_hull_meV_per_atom": 30, "magnetic_order": "none"}, "notes_on_the_results": {"notes": ["The remaining notes are on the crystal's structure and ground state.", "Learned potentials relaxed some other structures of this formula and put them higher, and DFT didn't calculate them, so one may still be lower."]}, "run_times": {"this_property": ["Our DFT code, r²SCAN single point with Bader charges (24 atoms, 128 k-points): 17 s on 16 vCPUs (AMD EPYC)."]}}